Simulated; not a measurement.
{"formula": "Li3Ba2USe6", "space_group": "C2/m", "property": "band gap", "method": {"name": "HSE06, without phonons or spin–orbit coupling", "program": "dft", "known_error": "We have no test on such magnets, and in our tests on four magnetic dioxides of actinides HSE06 missed the measured gap by 0.3 eV on average."}, "notes": ["Whether the gap is direct is judged in the zone of the magnetic cell, which is twice as large as the crystal's primitive cell and folds its bands.", "Spin–orbit coupling, which is left out, splits a partly filled f shell, and may change this gap markedly.", "The remaining notes are on the crystal's structure and ground state.", "A partly filled 5f shell has several states in r²SCAN, and a calculation can end in one that is up to 0.1 eV per atom above the lowest, with another gap and another ranking of the magnetic orders.", "The ground state's moments on uranium are the spins alone, without the orbital moments that spin–orbit coupling brings. The real moments on uranium, and their order, may be quite different, or they may vanish.", "r²SCAN puts the filled 5f levels of uranium too high and the empty ones too low, so the real gap may be much wider than r²SCAN's.", "r²SCAN+rVV10 can choose the wrong magnetic order, or give one to a crystal that really has none."], "caution": "The crystal's structure or ground state is in some doubt; see the notes after the results.", "values": {"band_gap_eV": 2.17, "gap_type": "indirect, but nearly direct", "least_direct_gap_eV": 2.18, "band_gap_with_spin_orbit_eV": null}, "structure": {"cell": {"a": 7.499, "b": 14.06, "c": 6.688, "beta": 110.21}, "sites": [["Li", "2a", 0, 0, 0], ["Li", "4g", 0, 0.3886, 0], ["Ba", "4h", 0, 0.1759, 0.5], ["U", "2d", 0, 0.5, 0.5], ["Se", "4i", 0.2614, 0, 0.7334], ["Se", "8j", 0.2207, 0.3611, 0.7687]], "relaxed_in": "r²SCAN+rVV10", "starting_structure": "a calculated one from the Alexandria database"}, "ground_state": {"method": "r²SCAN+rVV10", "program": "dft", "energy_above_hull_meV_per_atom": 57, "band_gap_eV": 1.46, "band_gap_with_spin_orbit_eV": 1.23, "magnetic_order": "antiferromagnetic"}, "notes_on_the_results": {"notes": ["HSE06 with spin–orbit coupling isn't set up here for magnets. The change that the coupling makes in r²SCAN+rVV10 would leave a gap of 1.95 eV, but what it does to this partly filled shell there needn't hold in HSE06.", "The remaining notes are on the crystal's structure and ground state.", "The ground state's band edges weren't searched for again with spin–orbit coupling, so its gap with that may be too wide."]}, "run_times": {"this_property": ["HSE06 single point with band energies, 2 runs (24 atoms, 12 k-points, bands at 4 k-points, spin-polarised): 8.8 to 9.2 min each on 32 vCPUs (Intel Xeon).", "PBEsol+U single point, 2 runs (24 atoms, 5 k-points, spin-polarised): 32 to 64 s each on 4 vCPUs (Intel Xeon).", "PBEsol+U search for the lowest filling of the orbitals (24 atoms, 5 k-points, spin-polarised, light settings): 57 s on 4 vCPUs (Intel Xeon).", "Together these used 9.8 vCPU-hours."]}}